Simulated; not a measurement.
{"defect": "N in place of O", "place": "3.1 Å into the amorphous SiO₂ from interface 1, the Si face, (0001), of 4H-SiC under SiO₂", "stack": "SiO₂ on the polar faces of 4H-SiC", "series": ["N on the O site in a stack of SiO₂ on the polar faces of 4H-SiC, by its depth at interface 1, the Si face, (0001), of 4H-SiC under SiO₂"], "model": "The clean cell has 282 atoms and is 11.1 × 11.1 Å in the plane. It repeats 15 Å of 4H-SiC and 11 Å of amorphous SiO₂, with no vacuum. In the plane the 4H-SiC has r²SCAN's lattice constant (a = 3.078 Å). The film is one small, fully bonded network of about 2.2 g/cm³, which stands in for the glass. Interface 1 has 11 Si–O bonds to the film, with one C adatom on three Si. Interface 2 has eight C–Si and three C–O bonds to the film. The cell is one of 48 networks that were annealed by switching bonds under a model of springs, with eight H atoms on chosen sorts of site. The learned potential PET-MAD relaxed the lowest, and r²SCAN chose among eight for a low energy, a clean gap, a small field in the channel and a usual density. The cell was aged until 47 anneals and pushes with PET-MAD proposed nothing that r²SCAN put 0.01 eV lower. r²SCAN then relaxed its atoms and its period. A real interface has many local structures, and this is only one.", "method": "Plane-wave PAW DFT in our DFT code, with waves that fade out about a cutoff of 510 eV and end at 561, the one k-point (¼, ¼, ¼) and 0.01 eV of Gaussian smearing. The meta-GGA r²SCAN and the screened hybrid HSE06 each relaxed all the atoms, at a fixed lattice. The learned potential PET-MAD, which knows no charge, relaxed 48 starts near this site and proposed 8 forms. Rough neutral single points, and then the relaxed states' orbitals, suggested which charges could be stable with the Fermi level between about -1.6 and 4.7 eV on HSE06's scale below. No charge past ±4 was tried, nor past ±2 in a cell that differs from the clean one only by an O atom or an added H. This case is an exception, as its search went on to +5. r²SCAN relaxed the likeliest forms, and some that were built by rule, with the charge +5, +4, +3, +2, +1, 0 or −1. In each charge that it held, it also relaxed any new form among the lowest two that another learned potential found from those forms and 32 or more distortions. That search had two rounds, whose starts and forms are counted together, repeats included. The second had more and other distortions, and handed up to twice as many forms to r²SCAN. There were also starts with the guest bonded to nearby O atoms, as nitrite, sulfite or selenite, and with any H of its own as a proton beside it. HSE06 relaxed the lowest of them and further starts, with the charge +5, +3, +2, +1, 0 or −1. Each charge's lowest state was then solved again, in every functional, with a free spin and a search for lower electronic states. A charge counts only if it stays at the defect. Its periodic images are removed by this study's own solution of Komsa and Pasquarello's model, with a Gaussian charge and a fitted dipole between layers of calculated permittivity, lined up at the far atoms. As a check, HSE06 relaxed each state again in a cell of twice the area, without that search. A layer's band edges are calculated apart, in the same functional on a k-mesh, and lined up by the potential at its inner atoms. They are the bulk material's, and lack a thin layer's confinement, though a monolayer's are those of the lone sheet. A crystal's have r²SCAN's shift from spin–orbit coupling, which nothing else has, and a glass's lie in the tails of its bands. No energy has vibrations or temperature.", "known_errors": "Against 10 measured levels of dangling bonds at Si and SiC under SiO₂, HSE06 was 0.58 eV off on average (28% of the gap). That failed our check, as it did no better between like cases than predicting no change. On Si its +1/0 levels were on average 0.31 eV too low (28%), and its 0/−1 levels 0.13 eV too high (12%). On SiC those of a C adatom over a second-layer C, which may not be the measured centre, were 2.01 eV too high (62%). On the hollow site, which was tried afterwards, its +1/0 level was 0.43 eV too low (13%), and its 0/−1 level 0.92 eV too high (28%). Against 46 measured levels of main-group defects in bulk crystals, placed in the middle of such stacks' channels, HSE06 gave a value for 43, and was 0.13 eV off on average (7% of the gap). That missed our marks, but beat predicting no change between like cases. Against 24 measured levels of transition metals placed likewise, HSE06 was 0.18 eV off on average (13% of the gap). That passed our check. Against 9 measured levels in insulators, which are less surely assigned, HSE06 gave a value for 7, and was 0.54 eV off on average (8% of the insulator's calculated gap), mostly too low. That missed our marks, but beat predicting no change between like cases. Against 36 measured valence offsets at insulators, HSE06 was 0.73 eV off on average (36% of their size), mostly too low. That missed our marks, but beat predicting no change between like cases. HSE06's isotropic hyperfine couplings were a median of 22% from 9 measured ones. That missed our marks, but beat predicting no change between like cases. This stack's HSE06 barrier for holes from 4H-SiC into amorphous SiO₂, at its (0001) face, is 0.64 eV (23%) under the median of 4 laboratories' measurements, which span 1.1 eV. This stack's HSE06 barrier for electrons from the valence edge of 4H-SiC into amorphous SiO₂, at its (0001) face, is 0.72 eV (12%) under one laboratory's measurement. A 4×4 k-mesh moved r²SCAN's formation energies of seven defects by up to 0.03 eV (about 1%) in a stack on Si that is 12 Å wide, and a Si vacancy's by 0.18 eV (about 5%) in one of 11 Å. The search for forms had one round unless the method says two, and it can miss a lower one, above all in a glass. After one round, a harder search put some charge over 0.1 eV lower in r²SCAN in 18 of 70 random defects, by 0.55 eV on average (19% of those formation energies) and up to 1.3. After two, a third round did so in 8 of 50 others, by 0.47 eV on average (23% of those formation energies) and up to 1.0. A state with fewer than two unpaired electrons had our DFT code's light search for lower electronic states, and its standard one lowered none of 180 such states. In 139 defects, VASP's r²SCAN levels on the same structures differed by 0.02 eV on average (0.8% of the first layer's HSE06 gap).", "notes": ["The starts as nitrite, in charge +5, lay too high to count or didn't keep that charge at the defect, in HSE06 too.", "The defect may have further levels in its own layer's wider gap, since a charge whose orbital lies in the bands of 4H-SiC can't be kept on it here.", "At a level outside the gap of 4H-SiC, one of the two charges would in time give its carrier to those bands. It stays at the defect here, since this thin cell's gap is wider or its own atoms hold it."], "conventions": "Edges, levels and orbitals count from each functional's own valence edge of 4H-SiC, where that layer comes nearest to the defect. A formation energy has the Fermi level there, and exchanges atoms with N₂ molecules and O₂ molecules. Atoms keep their numbers in the clean stack. The near atoms' places count from the defect's centre, with z across the layers. Each is at its periodic image nearest that, so a bond may cross the cell's edge. An IAO charge is an atom's charge in our DFT code's intrinsic atomic orbitals. A distortion includes any shift of whole layers against each other, which so small a cell can exaggerate.", "the_site_in_the_clean_stack_in_HSE06": {"atoms": [{"atom": "O232", "bonds_angstrom": ["Si 1.623", "Si 1.625"], "bond_angles_degrees": [133.6], "iao_charge": -0.92}]}, "band_edges_eV": {"HSE06": {"4H-SiC": {"valence": 0.0, "conduction": 3.13}, "amorphous SiO₂": {"valence": -2.3, "conduction": 5.17}}, "HISS": {"4H-SiC": {"valence": 0.0, "conduction": 3.67}, "amorphous SiO₂": {"valence": -2.66, "conduction": 5.88}}, "TASK": {"4H-SiC": {"valence": 0.0, "conduction": 2.96}, "amorphous SiO₂": {"valence": -2.13, "conduction": 6.37}}, "r²SCAN": {"4H-SiC": {"valence": 0.0, "conduction": 2.6}, "amorphous SiO₂": {"valence": -1.87, "conduction": 4.49}}, "G₀W₀ from HSE06, in the bulk crystal, on HSE06's scale, with no like correction to the defect's levels": {"known_error": "G₀W₀'s edges aren't shown to be better than the hybrids'. It has no vertex terms or vibrations, its gap of Si is 1.41 eV, or 26% over the 1.12 measured at room temperature, and a start from r²SCAN made seven crystals' gaps 6 to 15% narrower.", "4H-SiC": {"valence": -0.68, "conduction": 3.01}}}, "lowest held charges as the Fermi level rises through the gap of 4H-SiC": {"HSE06": ["0", "−1"], "HISS": ["0", "−1"], "TASK": ["0", "−1"], "r²SCAN": ["0", "−1"]}, "charge_transition_levels": [{"charges": "+1/0", "eV": {"HSE06": -0.89, "HISS": -0.82, "TASK": -1.85, "r²SCAN": -1.45}, "against 4H-SiC": {"under the valence edge": ["HSE06", "HISS", "TASK", "r²SCAN"]}, "in_HSE06": {"both_charges_can_be_the_lowest": true, "mass_weighted_distortion_angstrom_root_u": 7.2, "note": "The two charges differ in their bonds, so the distortion and any relaxation energy include that rebonding, which may have a barrier.", "from the edges of 4H-SiC, eV": {"over_valence": -0.89, "under_conduction": 4.02}, "from the edges of amorphous SiO₂, eV": {"over_valence": 1.41, "under_conduction": 6.06}, "eV in a cell of twice the area": -0.84}}, {"charges": "0/−1", "eV": {"HSE06": 1.31, "HISS": 1.73, "TASK": 0.8, "r²SCAN": 0.89}, "against 4H-SiC": {"in the gap": ["HSE06", "HISS", "TASK", "r²SCAN"]}, "in_HSE06": {"both_charges_can_be_the_lowest": true, "mass_weighted_distortion_angstrom_root_u": 2.3, "from the edges of 4H-SiC, eV": {"over_valence": 1.31, "under_conduction": 1.83}, "from the edges of amorphous SiO₂, eV": {"over_valence": 3.61, "under_conduction": 3.87}, "at the fixed atoms of charge 0": {"vertical_level_eV": 2.59, "relaxation_energy_eV": 1.28}, "at the fixed atoms of charge −1": {"vertical_level_eV": 0.17, "relaxation_energy_eV": 1.13}, "eV in a cell of twice the area": 1.3}}], "U = E(q+1) + E(q−1) − 2E(q), in eV, by q": {"0": {"HSE06": 2.19, "HISS": 2.55, "TASK": 2.65, "r²SCAN": 2.34}}, "charge_states": [{"charge": "+1", "formation_energy_eV": {"HSE06": 6.15, "HISS": 6.18, "r²SCAN": 6.62}, "in_HSE06": {"net_spin_moment_mu_B": 0, "atoms": [{"atom": "N283", "bonds_angstrom": {"O272": 1.532, "Si199": 1.71, "Si215": 1.775}, "bond_angles_degrees": [72.7, 105.9, 138.0], "iao_charge": -0.66}], "new_bonds_angstrom": {"Si199–O248": 1.97, "Si199–N283": 1.71, "Si215–N283": 1.77, "O272–N283": 1.53}, "largest_move_of_a_host_atom_angstrom": {"within 5 Å": 0.83, "beyond": 0.28}, "localised_orbitals": [{"eV": -2.29, "spin": "both", "filling": 1.0, "share_on_the_near_atoms": 0.37, "largest_shares": {"N283": 0.21, "O272": 0.07, "O278": 0.03}}], "included_correction_for_periodic_images_eV": 0.17, "near_atoms_angstrom": {"N283": [0.05, 0.05, 0.18], "O272": [0.31, -0.1, 1.68], "Si215": [1.51, -0.55, -0.64], "Si199": [-0.48, 1.49, 0.93], "O253": [1.25, -0.79, -2.19], "O250": [1.82, -1.98, 0.05], "O278": [2.68, 0.54, -0.45], "O280": [-1.94, 1.38, 1.55], "O238": [-1.85, -0.25, -2.2], "Si197": [-0.25, -1.43, 2.56], "O274": [0.52, 2.43, 1.74], "O248": [-0.9, 2.92, -0.35], "O230": [0.77, 2.25, -2.19], "O239": [-1.8, -1.59, 2.18], "O267": [-3.2, -0.91, -0.03], "O254": [0.56, -2.75, 2.17], "Si218": [1.27, -3.29, 0.83]}}, "change of HSE06's formation energy in a cell of twice the area, eV": -0.05}, {"charge": "0", "formation_energy_eV": {"HSE06": 5.27, "HISS": 5.37, "r²SCAN": 5.17}, "in_HSE06": {"net_spin_moment_mu_B": 1, "atoms": [{"atom": "N283", "bonds_angstrom": {"Si199": 1.707, "Si215": 1.714}, "bond_angles_degrees": [131.1], "iao_charge": -0.8}], "new_bonds_angstrom": {"Si199–N283": 1.71, "Si215–N283": 1.71}, "largest_move_of_a_host_atom_angstrom": {"within 5 Å": 0.11, "beyond": 0.06}, "hirshfeld_spins": {"N283": 0.75}, "hyperfine_couplings_MHz": [{"atom": "N283", "isotope": "N-14", "isotropic": 28.7, "principal_values": [-11.4, -10.7, 108.2]}, {"atom": "Si199", "isotope": "Si-29", "isotropic": 40.3, "principal_values": [37.3, 41.5, 42.2]}, {"atom": "Si215", "isotope": "Si-29", "isotropic": 37.4, "principal_values": [34.6, 38.4, 39.2]}, {"atom": "O272", "isotope": "O-17", "isotropic": -12.2, "principal_values": [-38.8, 1.0, 1.1]}], "localised_orbitals": [{"eV": -1.71, "spin": "up", "filling": 1.0, "share_on_the_near_atoms": 0.46, "largest_shares": {"N283": 0.29, "O278": 0.06}}, {"eV": -1.33, "spin": "down", "filling": 1.0, "share_on_the_near_atoms": 0.69, "largest_shares": {"N283": 0.48}}, {"eV": 1.87, "spin": "down", "filling": 0.0, "share_on_the_near_atoms": 0.98, "largest_shares": {"N283": 0.72}}], "included_correction_for_periodic_images_eV": 0.0, "near_atoms_angstrom": {"N283": [0.0, 0.0, 0.0], "Si199": [-0.31, 0.97, 1.37], "Si215": [1.47, -0.57, -0.67], "O272": [0.16, -0.09, 2.5], "O250": [1.79, -1.99, 0.06], "O253": [1.31, -0.86, -2.23], "O280": [-1.87, 1.35, 1.53], "O278": [2.67, 0.49, -0.49], "O274": [0.61, 2.25, 1.64], "O238": [-1.85, -0.24, -2.21], "O230": [0.7, 2.33, -2.21], "O267": [-3.17, -0.88, 0.01], "Si197": [-0.31, -1.59, 2.86], "O248": [-0.94, 3.27, -0.41], "O239": [-1.86, -1.71, 2.35], "O254": [0.51, -2.78, 2.17], "Si218": [1.23, -3.3, 0.84]}}, "change of HSE06's formation energy in a cell of twice the area, eV": 0.0}, {"charge": "−1", "formation_energy_eV": {"HSE06": 6.57, "HISS": 7.1, "r²SCAN": 6.06}, "in_HSE06": {"net_spin_moment_mu_B": 0, "atoms": [{"atom": "N283", "bonds_angstrom": {"Si215": 1.62, "Si199": 1.623}, "bond_angles_degrees": [133.3], "iao_charge": -1.24}], "new_bonds_angstrom": {"Si199–N283": 1.62, "Si215–N283": 1.62}, "largest_move_of_a_host_atom_angstrom": {"within 5 Å": 0.37, "beyond": 0.08}, "localised_orbitals": [{"eV": 0.61, "spin": "both", "filling": 1.0, "share_on_the_near_atoms": 0.97, "largest_shares": {"N283": 0.7}}, {"eV": 0.95, "spin": "both", "filling": 1.0, "share_on_the_near_atoms": 0.98, "largest_shares": {"N283": 0.71}}], "included_correction_for_periodic_images_eV": 0.19, "near_atoms_angstrom": {"N283": [0.02, -0.05, 0.08], "Si215": [1.39, -0.56, -0.62], "Si199": [-0.29, 0.89, 1.37], "O253": [1.3, -0.84, -2.23], "O280": [-1.87, 1.35, 1.49], "O272": [-0.01, 0.05, 2.76], "O278": [2.67, 0.48, -0.52], "O250": [1.92, -2.05, -0.08], "O274": [0.6, 2.22, 1.65], "O238": [-1.86, -0.24, -2.23], "Si197": [-0.29, -1.52, 2.87], "O267": [-3.18, -0.87, 0.02], "O230": [0.72, 2.35, -2.22], "O254": [0.63, -2.6, 2.12], "O248": [-0.94, 3.29, -0.42], "O239": [-1.83, -1.76, 2.36], "Si218": [1.28, -3.23, 0.8]}}, "change of HSE06's formation energy in a cell of twice the area, eV": -0.01}], "to_add_to_HSE06's_formation_energies_eV": {"with O from amorphous SiO₂ that is in equilibrium with the element Si": -4.29}, "HSE06's levels beyond that range, without the electronic search, eV": {"+2/+1": -1.95}, "charges_tried_and_not_held": {"HSE06": {"+5": "a hole lay in the stack's own filled states, wholly or in part", "+3": "a hole lay in the stack's own filled states, wholly or in part"}, "r²SCAN": {"+5": "a hole lay in the stack's own filled states, wholly or in part", "+4": "a hole lay in the stack's own filled states, wholly or in part", "+3": "a hole lay in the stack's own filled states, wholly or in part", "+2": "a hole lay in the stack's own filled states, wholly or in part"}}, "agreement_of_the_functionals": {"formation_energies_of_one_sign": "3 of 3"}, "run_times": ["r²SCAN relaxation in our DFT code (282 atoms): 48 s on 16 vCPUs (AMD EPYC).", "search of the defect's forms with the learned potential PET-MAD, 2 runs (282 atoms): 290 to 395 s each on 16 vCPUs (Intel Xeon).", "r²SCAN single point with a search for lower states in our DFT code (282 atoms): 100 s on 16 vCPUs (AMD EPYC).", "r²SCAN rough single points on the proposed forms in our DFT code (282 atoms): 151 s on 16 vCPUs (Intel Xeon 6975P-C).", "r²SCAN relaxation in our DFT code, 14 runs (282 atoms): 12 to 29 s each on one H100.", "relaxations with a learned potential, and not DFT, 4 runs (282 atoms): 8 to 14 s each on one shared H100.", "r²SCAN single point with a search for lower states in our DFT code, 3 runs (282 atoms): 11 to 15 s each on one H100.", "HSE06 relaxation in our DFT code (282 atoms): 221 s on 16 vCPUs (AMD EPYC).", "HSE06 single point with a search for lower states in our DFT code (282 atoms): 29 s on one H200.", "HSE06 relaxation in our DFT code, 11 runs (282 to 564 atoms): 19 to 80 s each on one H100.", "HSE06 single point with a search for lower states in our DFT code, 5 runs (282 atoms): 35 to 108 s each on one H100.", "HISS single point with a search for lower states in our DFT code, 3 runs (282 atoms): 46 to 63 s each on one H100.", "HISS single point with a search for lower states in our DFT code (282 atoms): 53 s on one H200.", "TASK single point with a search for lower states in our DFT code, 3 runs (282 atoms): 11 to 22 s each on one H100.", "TASK single point with a search for lower states in our DFT code (282 atoms): 84 s on 16 vCPUs (AMD EPYC).", "HSE06 relaxation in our DFT code (564 atoms): 32 s on one H200."]}